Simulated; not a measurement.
{"formula": "CsTaB2O6", "space_group": "Pmn2_1", "property": "point defect", "of": {"defect": "F on O's site", "site": ["O", "2a", 0, 0.0382, 0.3827]}, "method": {"name": "HSE06 supercell at one k-point, with the atoms held where r²SCAN left them after a search in PBEsol, and corrected for its size", "program": "VASP 6.6.1, with our DFT code for the band gap and the permittivities, and pydefect 0.10.1 for the correction"}, "notes": ["Only the nearest neighbours are listed, so longer bonds may be left out.", "In such a compound of Ta, HSE06's gap may be too wide as well as too narrow, and the levels' depths err with it.", "The remaining notes are on the crystal's structure and ground state.", "In a wide-gap oxide of Ti, V, Nb, Ta, Mo or W, the gap in r²SCAN is typically 0 to 15% below the measured edge of absorption, by our tests."], "caution": "Some of these results are doubtful; see the notes after them.", "structure": {"cell": {"a": 7.606, "b": 3.91, "c": 9.834}, "sites": [["Cs", "2a", 0, -0.0164, 0], ["Ta", "2a", 0, 0.5592, 0.3852], ["B", "4b", 0.1626, 0.4938, 0.6741], ["O", "2a", 0, 0.0382, 0.3827], ["O", "2a", 0, 0.4806, 0.7402], ["O", "4b", 0.1756, 0.5334, 0.5378], ["O", "4b", 0.1914, 0.5368, 0.2517]], "relaxed_in": "r²SCAN", "starting_structure": "a measured one from the Crystallography Open Database"}, "values": {"host_band_gap_eV": 4.94, "stable_charges": [1, 0], "further_charges_may_be_stable": true, "transition_levels": [{"charges": "+1/0", "above_valence_band_eV": null, "below_conduction_band_eV": null}]}, "ground_state": {"method": "r²SCAN", "program": "our DFT code", "energy_above_hull_meV_per_atom": 0, "magnetic_order": "none"}, "notes_on_the_results": {"notes": ["Charges from +1 to −1 were calculated, in a supercell of 80 atoms whose images lie 10.9 Å apart. There, at one mean-value k-point, away from Γ, VASP relaxed twelve defect structures with PBEsol, and then, with r²SCAN, the best at each charge that the defect held. A relaxation stops, often at its first step in the second functional, once it is predicted to gain under 4 meV more in the first or 8 meV in the second, and that gain is counted. One that runs out of steps may have up to 50 meV left. The size correction (after Kumagai and Oba) uses a static permittivity of 10 to 22 by axis. Of three sites it is on the one that is lowest at a charge of +1, by 1.32 and 2.28 eV in PBEsol. Its other charges were started only there, and on another site its levels may differ. Of the four sites that O has, only three were calculated.", "VASP then ran HSE06 on two of the defect's structures and on the perfect cell, with the atoms held. Those are the states that were stable in r²SCAN or might become so, and the hybrid hasn't tested any other charge. The valence-band top is the perfect cell's highest level, moved by r²SCAN's step from its k-point to the true top, and the gap of 4.9 eV is HSE06's by our DFT code. These values leave out spin–orbit coupling, which narrows the ground state's gap by 0.05 eV.", "As the Fermi level rises through the gap, the defect's charge goes from +1 to 0. (+1/0) isn't settled: at a charge of 0, the study in r²SCAN, with self-interaction taken out, traps its electron, and the hybrid binds it less than that study does, and by under 0.6 eV if at all, on a structure from that study. It isn't known whether the defect can turn negative.", "Counting from the valence-band top, the study from r²SCAN's energies, in the same gap, has (+1/0) at 4.31 eV. That study's energy at a charge of 0 isn't plain r²SCAN's, whose self-interaction tends to spread a carrier. The trapped electron's energy is taken from its orbital, as calculated in the same structure without that carrier.", "At a charge of +1, it has 2 Ta at 2.09 Å, where O had 2 Ta at 1.87 to 2.04 Å.", "With self-interaction taken out, the study in r²SCAN traps an electron 0.62 eV from the conduction-band bottom, at a charge of 0. Methods can differ by half an eV or more on such a carrier, even on one structure.", "At a charge of −1 the extra electrons spread widely from each of the search's usual starting structures that settled in PBEsol, whose conduction band lies too low. So four distorted starting structures were relaxed again at a k-point where that band lies 0.08 eV higher. None gave a settled structure with those electrons localised in the gap. A DX centre isn't ruled out.", "These further numbers aren't settled. A state at a charge of 0 isn't counted, since a carrier is bound less than in r²SCAN with its self-interaction taken out. If it is counted, then by HSE06's own states, at +1 and 0, (+1/0) lies 0.18 eV below the conduction-band bottom. The energy of so spread an electron depends on the cell. At its one k-point, the perfect crystal's lowest empty level lies 0.35 eV above the conduction-band bottom, and the electron gains up to 0.11 eV by exchange with itself.", "No starting structure put a second electron into the first one's distortion, so a state with two may lie lower than any here, which would deepen its level or add one."], "on_the_method": {"known_error": "Twenty donors' levels were 0.13 eV from measured ones on average, but the eight deeper than 0.1 eV were 0.3 off and the worst 1.2."}}, "run_times": {"this_property": ["Our DFT code, r²SCAN single point (20 atoms, 36 k-points): 14 s on 4 vCPUs (AMD EPYC).", "Our DFT code, HSE06 single point with band energies (20 atoms, 20 k-points, bands at 3 k-points): 68 s on 16 vCPUs (AMD EPYC).", "Our DFT code, r²SCAN single point with band energies (20 atoms, 72 k-points, bands at 4 k-points): 21 s on 4 vCPUs (AMD EPYC).", "Our DFT code, r²SCAN DFPT Γ-point phonons, permittivity and Born charges with their ground state (20 atoms, 36 k-points, further k-points of its own for the field's response): 64 s on 16 vCPUs (AMD EPYC).", "pydefect, finite-size charge corrections, 16 runs: 2 to 3 s each on 4 vCPUs (AMD EPYC), summing to 46 s.", "Its runs, timed or not, include those on the perfect crystal, and the semilocal search for the defect's structures."]}}